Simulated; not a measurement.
{"formula": "IrWTe4", "space_group": "Cm", "property": "relaxed structure and formation energy", "method": {"name": "r²SCAN+rVV10", "program": "our DFT code", "known_error": "On layered crystals in our tests, it missed measured formation enthalpies by 0.08 eV per atom and volumes by 1.9% on average. Its competing phases and elements may have used any of our builds. Put on one zero, their energies agreed within 0.13 meV per atom in nine of ten, but about one magnetic run in fifty ended in another state."}, "notes": ["The values with spin–orbit coupling rest on a further run, with no atom moved and the spins started along c. All the others leave it out. In our tests on six compounds, our DFT code and VASP differed by 0.01 eV per atom on average in the coupling's effect on the formation energy.", "The hull is built from a list of measured and predicted phases of these elements, in the same method. Most of those were relaxed by a learned potential and then loosely by DFT, which in a few left the potential's cell as it was.", "In our tests the cohesive energies of 22 transition metals missed by 0.4 eV per atom on average, and a compound carries its elements' errors in proportion.", "A label such as Te1 counts that element's sites, in the structure's order.", "The formation energy is relative to fcc Ir, bcc W and trigonal Te.", "Our list of phases has no other structure of this formula, so none was compared.", "Its gap is called direct or indirect in the zone of the magnetic cell, which is twice as large as the crystal's primitive cell and folds its bands.", "Its two gaps alone don't show whether spin–orbit coupling has inverted the bands.", "Without a U, the gap in r²SCAN+rVV10 of a compound with moments on an open d shell can be several times too narrow.", "With spin–orbit coupling a gap in r²SCAN+rVV10 is usually too narrow, unless the bands are inverted, so it needn't be nearer the real one than the gap without.", "The magnetic orders were compared without spin–orbit coupling, which is strong on W, and can change which is lowest.", "r²SCAN+rVV10 can choose the wrong magnetic order, or give one to a crystal that really has none."], "caution": "Some of these results are doubtful; see the notes after them.", "structure": {"cell": {"a": 13.766, "b": 3.792, "c": 6.224, "beta": 102.04}, "sites": [["Ir", "2a", 0, 0, 0], ["W", "2a", 0.4932, 0, 0.6096], ["Te", "2a", 0.1003, 0, 0.4264], ["Te", "2a", 0.3988, 0, 0.1587], ["Te", "2a", 0.6356, 0, 0.9555], ["Te", "2a", 0.855, 0, 0.6436]], "relaxed_in": "r²SCAN+rVV10", "before_relaxation": {"source": "a calculated one from the Alexandria database", "space_group": "Cm", "cell": {"a": 14.354, "b": 3.761, "c": 6.316, "beta": 101.88}, "sites": [["Ir", "2a", 0, 0, 0], ["W", "2a", 0.4935, 0, 0.6074], ["Te", "2a", 0.0969, 0, 0.4228], ["Te", "2a", 0.4023, 0, 0.1626], ["Te", "2a", 0.6319, 0, 0.9494], ["Te", "2a", 0.8591, 0, 0.6474]]}}, "values": {"formation_energy_eV_per_atom": -0.137, "energy_above_hull_meV_per_atom": 90, "cohesive_energy_eV_per_atom": 4.47, "band_gap_eV": 0.34, "gap_is_direct": false, "least_direct_gap_eV": 0.41, "density_g_per_cm3": 9.26, "volume_Å3_per_atom": 26.48, "magnetic_order": "antiferromagnetic", "kind_of_order_is_decided_in_this_method": true, "net_moment_μB_per_formula_unit": 0.0, "formation_energy_with_spin_orbit_eV_per_atom": -0.114, "band_gap_with_spin_orbit_eV": 0.23, "dimensions_of_bonding": 2, "is_polar": true, "nearest_neighbours_Å": {"W–Te": 2.59, "Ir–Te": 2.66}, "neighbours": {"Ir": "6 Te (3 at 2.66 and 3 at 2.72 Å) and 2 W at 3.07 Å [IrTe₆ octahedron, angles 81 to 109°]", "W": "6 Te at 2.59 to 2.84 Å and 2 Ir at 3.07 Å [WTe₆ octahedron, angles 77 to 111°]", "Te1": "1 Ir at 2.72 Å and 2 W at 2.79 Å", "Te2": "2 Ir at 2.66 Å and 1 W at 2.84 Å", "Te3": "1 W at 2.59 Å and 2 Ir at 2.72 Å", "Te4": "1 Ir at 2.66 Å and 2 W at 2.73 Å"}, "shortest_distances_of_other_pairs_Å": {"Ir–Ir": 3.79, "W–W": 3.79}, "lowest_mixture_of_other_formulas": [{"formula": "IrTe2", "space_group": "C2/m", "share_of_atoms": 0.5, "formation_energy_eV_per_atom": -0.341, "structure_is_from": "the Materials Project"}, {"formula": "WTe2", "space_group": "Pmn2_1", "share_of_atoms": 0.5, "formation_energy_eV_per_atom": -0.115, "structure_is_from": "the Materials Project"}], "energy_above_that_mixture_meV_per_atom": 90}, "notes_on_the_results": {"notes": ["DFT reaches this structure both by itself and after a learned potential has taken the relaxation's first steps. No distortion of lower symmetry was looked for, except any that an order of spins or orbitals brings, so the crystal may be unstable against one.", "Through its 6 Te, Ir shares edges with 2 Ir and 4 W. Through its 6 Te, W shares edges with 4 Ir and 2 W.", "The strongest bonds, judged by their lengths, form layers, and the shortest contact between those is Te–Te at 3.91 Å.", "Against the structure on which the magnetic orders were first compared, the lowest one's relaxation strains the crystal by up to 1.7%."]}, "run_times": {"relaxation_and_ground_state": ["The learned potential PET-MAD, first guess at the structure, which DFT may not use (6 atoms): 17 s on 4 vCPUs (AMD EPYC).", "Our DFT code, r²SCAN+rVV10 single point, 3 runs (6 atoms): from 12 s (225 k-points, light settings) to 17 s (72 k-points, spin-polarised) on 4 vCPUs (AMD EPYC), summing to 46 s.", "Our DFT code, r²SCAN+rVV10 single point, 11 runs (spin-polarised): from 6 s (6 atoms, 240 k-points, light settings) to 22 s (12 atoms, 144 k-points, light settings) on 16 vCPUs, summing to 2.4 min.", "Our DFT code, r²SCAN+rVV10 relaxation, 8 runs: from 14 s (6 atoms, 96 k-points, spin-polarised, 7 steps) to 64 s (12 atoms, 60 k-points, spin-polarised, 9 steps) on 16 vCPUs, summing to 5.0 min.", "Our DFT code, r²SCAN+rVV10 single point with band energies, 4 runs (12 atoms, spin-polarised): from 12 s (36 k-points, bands at 13 k-points) to 1.9 min (320 k-points, bands at 246 k-points) on 16 vCPUs (AMD EPYC), summing to 4.1 min.", "Our DFT code, r²SCAN+rVV10+SOC single point with band energies, 2 runs (12 atoms, 36 k-points): 28 s (with a search for the band edges over many further k-points) and 29 s (bands at 13 k-points) on 16 vCPUs (AMD EPYC).", "Together these used 3.4 vCPU-hours."]}}